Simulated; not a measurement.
{"formula": "KCaRhH6", "space_group": "F-43m", "property": "band gap under pressure", "method": {"name": "r²SCAN, from cells of slightly less and more volume with the shape and atoms relaxed, at 0 K", "program": "dft", "known_error": "In our tests of r²SCAN on nine mostly stiff crystals without moments, the gap's dE/d ln V was on average 1.0 eV from the measured one and its dE/dP 7 meV per GPa, though a soft crystal's error per GPa can be many times that."}, "notes": ["The remaining notes are on the crystal's structure and ground state.", "The gap in r²SCAN is typically 20 to 30% too narrow, by our tests."], "caution": "Some of these results are doubtful; see the notes after them.", "values": {"gap_slope_with_pressure_meV_per_GPa": 4.6, "gap_slope_with_log_volume_eV": -0.18, "least_direct_gap_slope_with_log_volume_eV": -0.44, "hydrostatic_bulk_modulus_GPa": 39.2}, "structure": {"cell": {"a": 7.51}, "sites": [["K", "4a", 0, 0, 0], ["Ca", "4b", 0.5, 0.5, 0.5], ["Rh", "4c", 0.25, 0.25, 0.25], ["H", "24g", 0.0291, 0.25, 0.25]], "relaxed_in": "r²SCAN", "starting_structure": "a calculated one, made by putting other elements into a structure from the Materials Project or the Crystallography Open Database and relaxing it with the learned potential PET-OMat"}, "ground_state": {"method": "r²SCAN", "program": "dft", "energy_above_hull_meV_per_atom": 0, "band_gap_eV": 3.34, "magnetic_order": "none"}, "notes_on_the_results": {"notes": ["With 2% less and more volume (steps of 0.02 in ln V), and the shape and atoms relaxed, the pressure changes by +0.81 and −0.76 GPa, which is a bulk modulus of 39.2 GPa.", "The r²SCAN gap changes by +2 meV when squeezed and by −5 meV when stretched, so dE/d ln V is −0.18 eV and dE/dP is 4.6 meV per GPa. The two sides differ, so that slope is rough.", "The least direct gap changes by +8 meV when squeezed and by −10 meV when stretched, so its dE/d ln V is −0.44 eV and its dE/dP is 11.2 meV per GPa.", "A slope of under 1 eV in the volume is within the method's error, so even its sign is unsure."]}, "run_times": {"this_property": ["r²SCAN relaxation in a fixed cell, 3 runs (9 atoms, 7×7×7 k-mesh): from 9 s (1 step) to 15 s (3 steps) on 4 vCPUs (Intel Xeon), summing to 38 s.", "r²SCAN single point with band energies, 3 runs (9 atoms, 5×5×5 k-mesh, bands at 22 k-points): 7 s each on 4 vCPUs (Intel Xeon), summing to 21 s.", "Together these used 3.9 vCPU-minutes."]}}